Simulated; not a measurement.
{"formula": "KBaPdF6", "space_group": "Cm", "property": "band gap", "method": {"name": "HSE06, without phonons or spin–orbit coupling", "program": "dft", "known_error": "In our one test on a magnet of a 4d or 5d metal HSE06's gap was about 2 eV wider than the measured one, and in 44 magnetic insulators of 3d metals it missed by 0.7 eV on average."}, "notes": ["Whether the gap is direct is judged in the zone of the magnetic cell, which is twice as large as the crystal's primitive cell and folds its bands.", "Excitations within a partly filled d shell can absorb light far below this gap.", "The remaining notes are on the crystal's structure and ground state.", "r²SCAN can choose the wrong magnetic order, or give one to a crystal that really has none."], "structure": {"cell": {"a": 10.39, "b": 5.657, "c": 4.522, "beta": 90.24}, "sites": [["K", "2a", 0, 0, 0], ["Ba", "2a", 0.3383, 0, 0.4574], ["Pd", "2a", 0.6671, 0, 0.7391], ["F", "2a", 0.4805, 0, 0.9643], ["F", "2a", 0.8473, 0, 0.4971], ["F", "4b", 0.0882, 0.2503, 0.5003], ["F", "4b", 0.2479, 0.2441, 0.967]], "relaxed_in": "r²SCAN", "starting_structure": "a calculated one from the Alexandria database"}, "values": {"band_gap_eV": 2.9, "gap_type": "direct", "least_direct_gap_eV": 2.9, "sizes_of_the_largest_moments_within_atomic_spheres_μB": {"Pd": 0.61, "F": 0.13}}, "ground_state": {"method": "r²SCAN", "program": "dft", "energy_above_hull_meV_per_atom": 10, "band_gap_eV": 1.16, "magnetic_order": "antiferromagnetic"}, "notes_on_the_results": {"notes": ["The remaining notes are on the crystal's structure and ground state.", "The crystal's relaxation began in space group P1 with 9 atoms in the primitive cell, and ended within 0.03 Å of the higher symmetry of space group Cm."]}, "run_times": {"this_property": ["HSE06 single point with band energies (18 atoms, 36 k-points, bands at 8 k-points, spin-polarised): 1.9 min on 16 vCPUs (Intel Xeon)."]}}